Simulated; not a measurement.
{"formula": "Cs2NpNb3O12", "space_group": "R-3m", "property": "relaxed structure and formation energy", "method": {"name": "r²SCAN", "program": "dft", "known_error": "On compounds of Pa to Cm in our tests, with or without rVV10, it missed over 50 measured formation enthalpies by 0.07 to 0.08 eV per atom and 147 volumes by 2.2% on average."}, "notes": ["A learned potential took the relaxation's first steps, and DFT finished it. No distortion of lower symmetry was looked for, except any that an order of spins or orbitals brings, so the crystal may be unstable against one.", "The values with spin–orbit coupling rest on a further run, with no atom moved. All the others leave it out. With Pa to Cm we haven't tested the coupling's effect on the formation energy against measurement, and it can differ much between functionals and between programs.", "The hull is built from a list of measured and predicted phases of these elements, in the same method. Most of those were relaxed by a learned potential and then loosely by DFT, which in a few left the potential's cell as it was.", "In our tests the cohesive energies of 22 transition metals missed by 0.4 eV per atom on average, and a compound carries its elements' errors in proportion.", "In our tests the cohesive energies of Th to Cm missed by up to 1 eV per atom.", "A label such as O1 counts that element's sites, in the structure's order.", "The formation energy is relative to bcc Cs, α-Np, bcc Nb and O₂ molecules.", "Our list of phases has no other structure of this formula, so none was compared.", "Neptunium has no stable isotope, so this crystal is radioactive.", "Where empty 5f levels set the gap, that in r²SCAN can be far narrower than a hybrid functional's, and we haven't tested it against measurement.", "With spin–orbit coupling a gap in r²SCAN is usually too narrow, so it needn't be nearer the real one than the gap without."], "values": {"formation_energy_eV_per_atom": -2.765, "energy_above_hull_meV_per_atom": 21, "cohesive_energy_eV_per_atom": 6.05, "band_gap_eV": 0.96, "gap_is_direct": true, "least_direct_gap_eV": 0.96, "density_g_per_cm3": 5.41, "volume_Å3_per_atom": 16.6, "magnetic_order": "none", "formation_energy_with_spin_orbit_eV_per_atom": -2.789, "band_gap_with_spin_orbit_eV": 0.79, "least_direct_gap_with_spin_orbit_eV": 0.79, "dimensions_of_bonding": 3, "is_polar": false, "nearest_neighbours_Å": {"Nb–O": 1.96, "Np–O": 2.01, "Cs–O": 3.25}, "neighbours": {"Cs": "15 O at 3.25 to 3.75 Å [3 more O at 4.10 Å]", "Np": "6 O at 2.01 Å [NpO₆ octahedron]", "Nb": "6 O (4 at 1.96 and 2 at 2.03 Å) [NbO₆ octahedron]", "O1": "2 Nb at 1.96 Å (143° apart) and 2 Cs at 3.25 and 3.67 Å", "O2": "1 Np at 2.01 Å, 1 Nb at 2.03 Å and 3 Cs (1 at 3.41 and 2 at 3.75 Å)"}, "shortest_distances_of_other_pairs_Å": {"Nb–Nb": 3.71, "Np–Nb": 3.8}, "lowest_mixture_of_other_formulas": [{"formula": "Cs2Nb4O11", "space_group": "Pnna", "share_of_atoms": 0.708, "formation_energy_eV_per_atom": -2.846, "structure_is_from": "the Materials Project"}, {"formula": "CsNpO4", "space_group": "P2_1/c", "share_of_atoms": 0.167, "formation_energy_eV_per_atom": -2.639, "structure_is_by_analogy": true}, {"formula": "NpO3", "space_group": "I4/mcm", "share_of_atoms": 0.111, "formation_energy_eV_per_atom": -2.971, "structure_is_by_analogy": true}, {"formula": "O2", "space_group": "C2/m", "share_of_atoms": 0.014, "formation_energy_eV_per_atom": -0.028, "structure_is_from": "the Materials Project"}], "energy_above_that_mixture_meV_per_atom": 21}, "structure": {"cell": {"a": 7.417, "c": 18.822}, "sites": [["Cs", "6c", 0, 0, 0.3852], ["Np", "3a", 0, 0, 0], ["Nb", "9d", 0.5, 0, 0.5], ["O", "18h", 0.1242, 0.8758, 0.1845], ["O", "18h", 0.1271, 0.8729, 0.938]], "relaxed_in": "r²SCAN", "before_relaxation": {"source": "a calculated one from the Alexandria database", "space_group": "R-3m", "cell": {"a": 7.531, "c": 19.046}, "sites": [["Cs", "6c", 0, 0, 0.3845], ["Np", "3a", 0, 0, 0], ["Nb", "9d", 0.5, 0, 0.5], ["O", "18h", 0.124, 0.876, 0.1849], ["O", "18h", 0.126, 0.874, 0.938]]}}, "notes_on_the_results": {"notes": ["Through its 6 O, Np shares corners with 6 Nb. Through its 6 O, Nb shares corners with 2 Np and 4 Nb (Nb–O–Nb 143°). That count leaves out Cs.", "No moments survive from a start with parallel spins.", "The band gap is direct, at the zone-boundary point k = (0, 0, 1.5). The conduction bands are as low at Γ, to within 0.01 eV. Here k is in the reciprocal axes of the conventional cell."]}, "run_times": {"relaxation_and_ground_state": ["The learned potential PET-OMat, first guess at the structure, which DFT may not use (18 atoms): 9 s on 4 vCPUs (AMD EPYC).", "r²SCAN single point, 4 runs (18 atoms): from 21 s (50 k-points) to 50 s (3×3×3 k-mesh, spin-polarised) on 4 vCPUs (Intel Xeon), summing to 2.2 min.", "r²SCAN single point (18 atoms, 3×3×3 k-mesh, spin-polarised): 34 s on 16 vCPUs (Intel Xeon).", "r²SCAN relaxation (18 atoms, 4×4×4 k-mesh, 5 steps): 21 s on 16 vCPUs (Intel Xeon).", "r²SCAN single point with band energies, 2 runs (18 atoms, 108 k-points): 13 s (bands at 31 k-points) and 21 s (bands at 61 k-points) on 16 vCPUs (Intel Xeon).", "r²SCAN+SOC single point with band energies, 2 runs (18 atoms, 50 k-points): 24 s (bands at 9 k-points) and 7.3 min (with a search for the band edges over many further k-points) on 16 vCPUs.", "Together these used 2.6 vCPU-hours."]}}